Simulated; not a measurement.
{"formula": "C10H18Cu2N4O10", "space_group": "P-1", "property": "band gap", "method": {"name": "HSE06, without phonons or spin–orbit coupling", "program": "dft", "known_error": "In our tests on nine magnetic oxides of copper, HSE06's gap was always wider than the measured one, by 1.4 eV on average."}, "notes": ["The least direct gap is taken within one spin.", "HSE06's band edges were sought on its k-mesh, at points where the ground state's bands lie at or near their edges, and where its own levels pointed to a narrower gap. So a place that symmetry doesn't fix is usually taken from those bands, and is only rough.", "Excitations within a partly filled d shell can absorb light far below this gap.", "Coordinates of k are in the reciprocal axes of the conventional cell.", "The remaining notes are on the crystal's structure and ground state.", "r²SCAN binds monovalent Cu in oxides too weakly against divalent Cu and the metal, by about 0.1 eV for each Cu atom in our test against measurement. So it makes Cu₂O unstable against CuO and Cu, though the real one is stable.", "r²SCAN+rVV10 can choose the wrong magnetic order, or give one to a crystal that really has none."], "caution": "The crystal's structure or ground state is in some doubt; see the notes after the results.", "structure": {"cell": {"a": 7.155, "b": 7.398, "c": 7.615, "alpha": 89.85, "beta": 77.56, "gamma": 81.79}, "sites": [["N", "2i", 0.0285, 0.2723, 0.1826], ["N", "2i", 0.382, 0.6568, 0.8007], ["H", "2i", -0.0376, 0.2915, 0.3154], ["H", "2i", 0.082, 0.3891, 0.1419], ["H", "2i", 0.1406, 0.1674, 0.1645], ["H", "2i", 0.1512, 0.6153, 0.3798], ["H", "2i", 0.1807, 0.0276, 0.4223], ["H", "2i", 0.1982, 0.4809, 0.5256], ["H", "2i", 0.3861, 0.6733, 0.6671], ["H", "2i", 0.385, 0.5199, 0.8235], ["H", "2i", 0.5043, 0.6901, 0.8322], ["Cu", "2i", 0.1545, 0.7974, 0.9605], ["C", "2i", 0.1571, 0.1885, 0.7374], ["C", "2i", 0.3214, 0.0183, 0.4559], ["C", "2i", 0.339, 0.0963, 0.6163], ["C", "2i", 0.4545, 0.8364, 0.1676], ["C", "2i", 0.4804, 0.9223, 0.3379], ["O", "2i", 0.0811, 0.3429, 0.7016], ["O", "2i", 0.0829, 0.0923, 0.8643], ["O", "2i", 0.241, 0.586, 0.4586], ["O", "2i", 0.2918, 0.8916, 0.1273], ["O", "2i", 0.4135, 0.278, 0.9185]], "relaxed_in": "r²SCAN+rVV10", "starting_structure": "a measured one from the Crystallography Open Database"}, "values": {"band_gap_eV": 3.89, "gap_type": "between opposite spins", "valence_top_at": "zone-boundary point k = (0, 0, 0.5)", "conduction_bottom_at": "Γ", "least_direct_gap_eV": 4.12, "least_direct_gap_at": "near k = (0.33, −0.33, 0)", "sizes_of_the_largest_moments_within_atomic_spheres_μB": {"Cu": 0.73}}, "ground_state": {"method": "r²SCAN+rVV10", "program": "dft", "energy_above_hull_meV_per_atom": 117, "band_gap_eV": 1.75, "magnetic_order": "ferromagnetic", "kind_of_order_is_decided_in_this_method": false}, "notes_on_the_results": {"notes": ["The valence top is in the majority spin, and the conduction bottom in the other.", "The remaining notes are on the crystal's structure and ground state.", "The magnetic order is undecided, since the lowest states are too close to rank with confidence.", "The gap depends on the order: in r²SCAN+rVV10 and on the same k-points, another state, with opposed spins and no net moment, has a gap that is 0.09 eV wider."]}, "run_times": {"this_property": ["HSE06 single point with band energies (44 atoms, 3×3×3 k-mesh, bands at 9 k-points, spin-polarised): 2.2 min on 16 vCPUs (AMD EPYC)."]}}